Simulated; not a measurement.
{"formula": "Mg5In2Sn", "space_group": "Immm", "property": "Mössbauer parameters", "of": {"nucleus": "119Sn"}, "method": {"name": "r²SCAN", "program": "dft", "known_error": "In our tests its isomer shifts missed 27 measured ones by 0.12 mm/s on average, and its splittings were typically a quarter off, and too large for tin(II)."}, "notes": ["The parameters are for atoms at rest. Velocities are for the γ ray of 23.87 keV. The splitting has the sign of eQVzz, for the excited level's tabulated quadrupole moment Q of −132 mb (Stone, IAEA, INDC(NDS)-0833, 2021).", "The isomer shift is against CaSnO₃ or SnO₂, from the density at the nucleus by a straight line that is fitted to the measured shifts of 27 sites. How well it ranks similar crystals hasn't been tested.", "Spin–orbit coupling is left out, which can move the gradients at and beside In and Sn. In our tests it moved some heavy elements' by next to nothing, and Bi's in Bi₂Se₃ by over half."], "values": {"sites": {"Sn": {"isomer_shift_mm_per_s": 2.18, "quadrupole_splitting_mm_per_s": -0.71, "Vzz_1e21_V_per_m2": 8.56, "asymmetry": 0.09, "Vzz_axis": "along b (towards a neighbouring In)"}}}, "structure": {"cell": {"a": 6.363, "b": 6.435, "c": 8.807}, "sites": [["Mg", "2a", 0, 0, 0], ["Mg", "8k", 0.25, 0.25, 0.25], ["In", "2c", 0.5, 0.5, 0], ["In", "2d", 0.5, 0, 0.5], ["Sn", "2b", 0, 0.5, 0.5]], "relaxed_in": "r²SCAN", "starting_structure": "a calculated one from the Alexandria database"}, "ground_state": {"method": "r²SCAN", "program": "dft", "energy_above_hull_meV_per_atom": 59, "magnetic_order": "none"}, "notes_on_the_results": {"notes": ["At Sn, a coarser mesh of k-points changes the quadrupole splitting by 0.10 mm/s.", "By Löwdin's projections, Sn's valence shell holds 1.72 s and 3.78 p electrons, of which the p orbital along the axis of Vzz holds 1.03 electrons, and the two across it 1.38 each on average. These counts move charge from anions to cations, so they compare only between sites with like neighbours, and to about 0.03 electron. In our tests such counts followed large changes of a gradient, but not always those of about 10%. In a few test crystals an s electron was worth about +3.6 mm/s of shift, and a p electron −0.4."]}, "run_times": {"this_property": ["r²SCAN single point with electric field gradients, 2 runs (8 atoms): 8 s (10×10×10 k-mesh) and 12 s (13×13×13 k-mesh) on 16 vCPUs (AMD EPYC).", "r²SCAN single point (8 atoms, 8×8×8 k-mesh): 19 s on 4 vCPUs (AMD EPYC).", "Together these used 6.6 vCPU-minutes."]}}